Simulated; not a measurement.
{"formula": "FePd4Au3", "space_group": "P4/mmm", "property": "optical response and colour of a metal", "method": {"name": "r²SCAN", "program": "dft", "known_error": "In our tests on 21 metals, its reflectance near 633 nm missed the measured one by 4 percentage points in the median, but by 19 to 28 in copper, TiN and AuAl₂, and in an earlier test by 38 in VN."}, "notes": ["The spectrum is that of independent particles, without local fields or spin–orbit coupling. The free electrons' damping isn't calculated, but taken as 0.1 eV. The transitions between bands are smeared by 0.1 eV, and their lifetimes, which would smooth peaks and dips, are left out.", "A reflectance is a flat surface's at normal incidence, and the colour is that of its mirror reflection in daylight. They and ε are means over polarisations. The film is free-standing and has that mean ε, and the sunlight is AM1.5G. The sphere is far smaller than the wavelength, and a value for a range is a mean over photon energy.", "r²SCAN puts the filled d bands of Au too high, so any transitions from them begin too low, in a true metal by some tenths of an eV. These are the figures of the magnetic order that is given, and can change much with that order. The plasma energy and colour can be far off if the moments are false.", "The lowest plasmon is taken as the first energy at which ε₁ rises through zero with an ε₂ under 2, or under 5 if that zero is sharp.", "The remaining notes are on the crystal's structure and ground state.", "r²SCAN puts the magnetic metals Cr, Fe and Co too low in energy beside many of their compounds, so one that has been made can seem unstable, most of all where that element is among its competing phases.", "r²SCAN can give a metal moments that are too large, or that the real one lacks, and can choose the wrong order."], "caution": "The crystal's structure or ground state is in some doubt; see the notes after the results.", "structure": {"cell": {"a": 2.888, "c": 14.994}, "sites": [["Fe", "1a", 0, 0, 0], ["Pd", "2h", 0.5, 0.5, 0.1066], ["Pd", "2h", 0.5, 0.5, 0.3701], ["Au", "1b", 0, 0, 0.5], ["Au", "2g", 0, 0, 0.2409]], "relaxed_in": "r²SCAN", "starting_structure": "a calculated one from the Alexandria database"}, "values": {"unscreened_plasma_energy_of_free_electrons_eV": 5.7, "least_unscreened_plasma_energy_over_polarisations_eV": 5.18, "polarisation_of_plasmon_and_onset": "across c", "lowest_plasmon_eV": null, "interband_onset_eV": null, "reflectance_percent": {"450 nm": 54, "550 nm": 59, "633 nm": 65, "650 nm": 66}, "permittivity_at_633_nm": {"ε1": -10, "ε2": 18}, "interband_ε2": {"0.5 eV": 61, "0.75 eV": 47, "1 eV": 35, "1.25 eV": 32, "1.5 eV": 26, "2 eV": 17, "3 eV": 12, "5 eV": 4.9}, "plasmonic_quality_−ε1/ε2_at_633_nm": 0.56, "colour_CIELAB": {"L*": 82, "a*": 3, "b*": 5, "C*": 6}, "sunlight_absorbed_by_an_opaque_piece_percent": 33, "daylight_through_a_10_nm_film_percent": 27, "width_of_hyperbolic_range_eV": 0.0, "absorption_of_a_small_sphere_in_water_um2_per_um3": {"400 to 700 nm": 18, "700 to 1350 nm": 4.2}, "mean_interband_ε2_from_800_to_2500_nm": 38}, "ground_state": {"method": "r²SCAN", "program": "dft", "energy_above_hull_meV_per_atom": 10, "magnetic_order": "ferromagnetic", "kind_of_order_is_decided_in_this_method": false}, "notes_on_the_results": {"notes": ["The free electrons' plasma energy is 5.70 eV (5.9 across c and 5.2 along c). The plasmon is given for light polarised across c, where the crystal conducts best. That polarisation's ε₁ first rises through zero at 7.84 eV, but with an ε₂ of 3.1 that is too damped to count as a plasmon. With such a loss a zero counts only if its width is under a fifth of its energy, and this one's width is more than that energy. That polarisation has no plasmon up to 24 eV.", "For light polarised across c, the ε₂ of the transitions between bands is already over 1 at 0.3 eV, the lowest energy that is looked at, so no onset is given.", "At 633 nm, depending on the polarisation, it reflects 66% across c and 63% along c, a contrast of 2 points by the unrounded values.", "The absorption of a small sphere of it in water has no strong, clear peak between 0.5 and 5 eV, but rises to 96 μm² per μm³ by 5 eV. The sphere's plasmon needs ε₁ near −3.5 and a small ε₂.", "From 7.26 eV to 7.83 eV, ε₁ is negative for one polarisation and positive for another, and that is the widest of several such stretches. But to count as hyperbolic it has to be larger in size than ε₂ in both, and no such range is 0.05 eV wide. Within that stretch it comes nearest at 7.56 eV, where ε is −0.14 + 3.4i across c and 0.27 + 3.1i along c.", "The remaining notes are on the crystal's structure and ground state.", "The crystal lies 10 meV per atom above another structure of this formula, one built by analogy with a form of FePd₄Cu₃, in space group P4/mmm too but with its atoms arranged differently.", "The magnetic order is undecided, since the lowest states are too close to rank with confidence."]}, "run_times": {"this_property": ["r²SCAN single point with independent-particle optics (8 atoms, 676 k-points, 338-point k-mesh for the optics, 142 bands, k·p interpolation between the k-points, spin-polarised): 2.9 min on 4 vCPUs (AMD EPYC)."]}}